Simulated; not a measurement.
{"fragment": "(CH3)2NNH2", "formula": "C2H8N2", "covered_by": "PF3*, 3 in the cell, or 3.0 a nm²", "face": "Rh(111)", "about": "Part of a network of reactions for the thermal atomic layer deposition of Rh on itself. The slab was cut from the crystal at rev-vdW-DF2's lattice (a = 3.811 Å), and is 6.6 Å thick, with its lowest 50% of atoms held. In rev-vdW-DF2's tests of this slab with Cl, CO and an adatom, a finer k-mesh than the energies' moved an energy of adsorption by up to 0.01 eV (0.6%), a wider cell (where the site was the same) by 0.04 eV (2.1%), and more held layers by 0.06 eV (3.0%), where the percentages are of those energies' mean size. The clean slab has no moment in rev-vdW-DF2, but r²SCAN+rVV10 has a magnetic state that is 3 meV an atom lower, which isn't used.", "method": "Plane-wave PAW DFT in our DFT code. rev-vdW-DF2 made the structures and vibrations, from starts that learned potentials proposed, and r²SCAN+rVV10, optB88-vdW and RPBE are single points on those structures. optB88-vdW is close kin to rev-vdW-DF2, so their agreement shows little. RPBE has no dispersion, so it binds large fragments too weakly, to the slab and to each other. A star marks what is adsorbed. Energies are electronic, with no zero-point energy unless they say so. PET-MAD ran with D3 dispersion. The slab is Rh64, with its lowest 32 atoms held, in a cell of 1.01 nm² by 22.5 Å, with a dipole correction. Its k-mesh is 2×2 shifted for structures and 3×3 shifted for energies, which are extrapolated from a Gaussian smearing of 0.2 eV. Each energy had a search for lower electronic states. rev-vdW-DF2's also tested for a magnet, and the other methods have spin only where it found one. In a bond or a structure the slab's atoms are marked (s) and the layer's (l), and z is from the slab's highest atom under the layer alone. Atoms count as bonded within 1.22 times the sum of their covalent radii plus 0.1 Å, and hollows of different stacking aren't told apart. Wavenumbers are with the slab held still, so by the reduced mass the stretch of a bond to one of its atoms is too low, by up to about half where that atom is much the lighter. The layer is held still too, so the stretch of a heavy atom's bond to one of its light atoms can be several times too low. The layer's copies are spectators, and whatever the equation names is added to them. Every structure has that same count, which stay whole on the slab but are arranged anew, and its energy is taken against the layer alone, as its own search arranged it, which needn't be the lowest way. What is added can squeeze the spectators into the rest of a small cell, which can cost more than on a wide face at this coverage. Only a metal atom that is added, bare or in a complex, may bond to spectators, and not if one of its ligands is their like. Any other bond to one counts as another species, and so as another step. Whether such a layer would form, or last at a process's temperature, isn't tested here.", "the_layer_alone_in_rev-vdW-DF2": {"copies_by_their_bonds": {"P to 1 Rh": 3}}, "known_errors": ["Against 9 binding energies of H, O and small molecules on Ru, Rh and Ir, derived from measurements, the mean absolute error was 0.33 eV (29% of the mean size) in rev-vdW-DF2, 0.49 (43%) in r²SCAN+rVV10, 0.33 (29%) in optB88-vdW and 0.29 (25%) in RPBE. In rev-vdW-DF2, all of them were too strong. RPBE's error is mostly that of NH₃ and two alkanes, which it binds too weakly or not at all. In rev-vdW-DF2, 7 differences between them of over 0.2 eV (0.61 on average) were 25% off, and 100% had the right sign. So rev-vdW-DF2 missed our pass mark (0.2 eV and 25%, with differences under 50% off and 85% right in sign). Trends between faces are barely tested. No measured case had a halogen, a precursor or a large ligand, or was on Mo or a compound.", "That check is of clean faces. Among spectators only two values were checked, water's binding among O on Ru and CO's barrier to burning among O on Rh (with 0.44 of a layer, against the measured 0.5), and the mean absolute error was 0.18 eV (20% of the mean size) in rev-vdW-DF2, 0.33 (37%) in r²SCAN+rVV10, 0.18 (21%) in optB88-vdW and 0.27 (30%) in RPBE. These are too few for a pass.", "A lower arrangement may exist. A fragment that is no step's reactant has seldom had such a start.", "Of 161 random states and tops on covered faces, a search twice as long from another seed found one lower by over 0.1 eV for 29 (18%), by 1.12 eV at most, and only a higher one for 25. It found one for 1 of the 2 that had none.", "In 14 random cases with no spin in the narrower cells, VASP's r²SCAN+rVV10 gave the saddles' heights over their two ends within 0.008 eV of this program's on average (1.0% of their mean size), and 0.04 eV at worst."], "search": "The learned potential PET-MAD relaxed 72 starts, and then 32 changes to the lowest. Another learned potential relaxed the lowest again. DFT relaxed 5 of the proposed structures.", "reaction": "(CH3)2NNH2(g) → (CH3)2NNH2*", "its_energy_eV": {"covered": {"rev-vdW-DF2": -2.02, "r²SCAN+rVV10": -2.3, "optB88-vdW": -2.12, "RPBE": -0.41, "range": "1.89 eV, 110% of their mean size (0.28 eV without RPBE)", "signs": "agree"}, "clean": {"rev-vdW-DF2": -1.7, "r²SCAN+rVV10": -1.99, "optB88-vdW": -1.72, "RPBE": -0.36}}, "rise_from_the_clean_face_eV": {"rev-vdW-DF2": -0.32, "r²SCAN+rVV10": -0.31, "optB88-vdW": -0.4, "RPBE": -0.05, "range": "0.35 eV, 130% of their mean size (0.09 eV without RPBE)", "signs": "agree"}, "in_rev-vdW-DF2": {"bonded": "N to 1 Rh (×2)", "bonded_on_the_clean_face": "N to 1 Rh (×2)", "bonds_to_the_slab_Å": {"N5–Rh(s)": [2.19], "N10–Rh(s)": [2.15]}, "own_bonds_Å": {"C1–N5": 1.48, "N5–C6": 1.48, "N5–N10": 1.49}, "bader_charge_e": 0.35, "bader_charges_e": {"C1": 0.28, "N5": -0.63, "C6": 0.28, "N10": -0.67}, "work_function_eV": {"the_layer_alone": 5.61, "with_it": 4.53}, "wavenumbers_cm-1": "96 105 126 208 213 286 297 365 414 434 533 540 738 901 971 1067 1087 1087 1156 1188 1301 1373 1397 1401 1413 1423 1431 1552 2898 2903 2983 2987 3037 3042 3281 3369", "to_the_nearest_spectators_Å": ["H12–F(l) 2.53", "H11–F(l) 2.55", "N10–P(l) 3.52"], "structure_Å": "C1 0.00 0.00 2.78; H2 0.59 0.76 2.25; H3 0.56 -0.94 2.77; H4 -0.20 0.31 3.82; N5 -1.27 -0.22 2.06; C6 -2.08 -1.22 2.79; H7 -3.04 -1.37 2.27; H8 -1.53 -2.17 2.77; H9 -2.25 -0.89 3.83; N10 -2.02 1.06 1.99; H11 -1.49 1.79 2.48; H12 -2.93 0.94 2.46; Rh(s) -1.01 -0.69 -0.07; Rh(s) -2.33 1.61 -0.06; F(l) -5.18 -0.11 2.96; F(l) 0.56 3.24 2.96; P(l) -3.78 4.11 2.12"}, "run_times": ["a search for a fragment's layers with the learned potential PET-MAD (96 atoms): 1,648 s on 16 vCPUs (AMD EPYC).", "anneals by molecular dynamics, and relaxations with a learned potential, and not DFT (76 atoms): 96 s on one shared H100.", "relaxations with a learned potential, and not DFT, 2 runs (76 to 88 atoms): 1 to 5 s each on one shared H100.", "rev-vdW-DF2 relaxation of a slab in our DFT code, 9 runs (76 to 88 atoms): 60 to 328 s each on 16 vCPUs (AMD EPYC, Intel Xeon).", "rev-vdW-DF2 single point on a slab in our DFT code, with a search for lower electronic states, 3 runs (76 to 88 atoms): 48 to 262 s each on 16 vCPUs (AMD EPYC, Intel Xeon).", "a search for a fragment's poses with the learned potential PET-MAD (76 atoms): 372 s on 16 vCPUs (AMD EPYC).", "a search for a fragment's poses among spectators with the learned potential PET-MAD (88 atoms): 383 s on 16 vCPUs (AMD EPYC).", "r²SCAN+rVV10 single point on a slab in our DFT code, with a search for lower electronic states, 2 runs (76 to 88 atoms): 117 to 152 s each on 16 vCPUs (AMD EPYC).", "optB88-vdW single point on a slab in our DFT code, with a search for lower electronic states, 2 runs (76 to 88 atoms): 39 to 80 s each on 16 vCPUs (AMD EPYC).", "RPBE single point on a slab in our DFT code, with a search for lower electronic states, 2 runs (76 to 88 atoms): 44 to 56 s each on 16 vCPUs (AMD EPYC).", "rev-vdW-DF2 force constants of an adsorbate by finite differences in our DFT code, 2 runs (88 atoms): 476 to 1,789 s each on 16 vCPUs (AMD EPYC, Intel Xeon)."]}